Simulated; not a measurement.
{"formula": "KBaAmWO6", "space_group": "F-43m", "property": "relaxed structure and formation energy", "method": {"name": "r²SCAN", "program": "dft", "known_error": "On compounds of Pa to Cm in our tests, with or without rVV10, it missed over 50 measured formation enthalpies by 0.07 to 0.08 eV per atom and 147 volumes by 2.2% on average."}, "notes": ["DFT took every step of the relaxation. No distortion of lower symmetry was looked for, except any that an order of spins or orbitals brings, so the crystal may be unstable against one.", "The values with spin–orbit coupling rest on a further run, with no atom moved and the spins started along c. All the others leave it out. With Pa to Cm we haven't tested the coupling's effect on the formation energy against measurement, and it can differ much between functionals and between programs.", "The hull is built from a list of measured and predicted phases of these elements, in the same method. Most of those were relaxed by a learned potential and then loosely by DFT, which in a few left the potential's cell as it was.", "In our tests the cohesive energies of 22 transition metals missed by 0.4 eV per atom on average, and a compound carries its elements' errors in proportion.", "In our tests the cohesive energies of Th to Cm missed by up to 1 eV per atom.", "The density takes Am's mass number as 243.", "Nearly all the compounds of Am from which the hull is built are copies of like elements' compounds, so a missing competing phase is likelier than usual.", "A partly filled 5f shell has several states in r²SCAN, and a calculation can end in one that is up to 0.1 eV per atom above the lowest, with another gap and another ranking of the magnetic orders. In our tests against measurement, r²SCAN bound trivalent americium too weakly, by about 0.8 eV for each Am atom, and tetravalent by 0.4. So it can make americium divalent where it really isn't.", "The moments on americium are the spins alone, without the orbital moment. In trivalent americium, the usual kind, the orbital moment cancels the spin, so americium may really have no moment.", "Americium has no stable isotope, so this crystal is radioactive.", "Its two gaps alone don't show whether spin–orbit coupling has inverted the bands.", "With spin–orbit coupling a gap in r²SCAN is usually too narrow, unless the bands are inverted, so it needn't be nearer the real one than the gap without.", "r²SCAN can choose the wrong magnetic order, or give one to a crystal that really has none."], "caution": "Some of these results are doubtful; see the notes after them.", "values": {"formation_energy_eV_per_atom": -2.787, "energy_above_hull_meV_per_atom": 28, "cohesive_energy_eV_per_atom": 5.81, "band_gap_eV": 0.35, "gap_is_direct": false, "least_direct_gap_eV": 0.67, "density_g_per_cm3": 7.65, "volume_Å3_per_atom": 15.19, "magnetic_order": "ferromagnetic", "kind_of_order_is_decided_in_this_method": false, "net_moment_μB_per_formula_unit": 6.0, "formation_energy_with_spin_orbit_eV_per_atom": -2.802, "band_gap_with_spin_orbit_eV": 0.2, "dimensions_of_bonding": 3, "is_polar": false, "nearest_neighbours_Å": {"W–O": 1.93, "Am–O": 2.31, "Ba–O": 3.0, "K–O": 3.0}, "neighbours": {"K": "12 O at 3.00 Å [KO₁₂ cuboctahedron]", "Ba": "12 O at 3.00 Å [BaO₁₂ cuboctahedron]", "Am": "6 O at 2.31 Å [AmO₆ octahedron]", "W": "6 O at 1.93 Å [WO₆ octahedron]", "O": "1 W at 1.93 Å, 1 Am at 2.31 Å, 2 Ba at 3.00 Å and 2 K at 3.00 Å"}, "shortest_distances_of_other_pairs_Å": {"K–Am": 3.67, "K–W": 3.67, "Ba–Am": 3.67, "Ba–W": 3.67}, "lowest_mixture_of_other_formulas": [{"formula": "Ba2WO5", "space_group": "Pnma", "share_of_atoms": 0.4, "formation_energy_eV_per_atom": -2.951, "structure_is_from": "the Materials Project"}, {"formula": "K2WO4", "space_group": "C2/m", "share_of_atoms": 0.35, "formation_energy_eV_per_atom": -2.372, "structure_is_from": "the Materials Project"}, {"formula": "Am2O3", "space_group": "Ia-3", "share_of_atoms": 0.25, "formation_energy_eV_per_atom": -3.215}], "energy_above_that_mixture_meV_per_atom": 28}, "structure": {"cell": {"a": 8.469}, "sites": [["K", "4a", 0, 0, 0], ["Ba", "4b", 0.5, 0.5, 0.5], ["Am", "4c", 0.25, 0.25, 0.25], ["W", "4d", 0.75, 0.75, 0.75], ["O", "24g", 0.5224, 0.25, 0.25]], "relaxed_in": "r²SCAN", "before_relaxation": {"source": "a guess, made by putting other elements into another crystal's structure, with its cell estimated from like compounds, by learned potentials and a fit to DFT's volumes", "space_group": "F-43m", "cell": {"a": 8.477}, "sites": [["K", "4a", 0, 0, 0], ["Ba", "4b", 0.5, 0.5, 0.5], ["Am", "4c", 0.25, 0.25, 0.25], ["W", "4d", 0.75, 0.75, 0.75], ["O", "24g", 0.5223, 0.25, 0.25]]}}, "notes_on_the_results": {"notes": ["Opposed spins lay about as low or lower in the rougher runs, and that order may not have been relaxed in the structure by which parallel spins then gained, so the kind of order isn't decided.", "Through its 12 O, Ba shares faces with 4 Am and 4 W, and corners with 12 Ba. Through its 6 O, Am shares faces with 4 Ba, and corners with 6 W. Through its 6 O, W shares faces with 4 Ba, and corners with 6 Am. That count leaves out K.", "The formation energy is relative to bcc K, bcc Ba, distorted double hcp Am (antiferromagnetic in r²SCAN, unlike the real metal), bcc W and O₂ molecules.", "Another structure of this formula, one built by analogy with a form of KBaNdWO₆, in space group P4_2/nnm, lies 4 meV per atom below the crystal, which counts as a tie, and has nearly the same volume.", "The relaxed crystal is itself among the listed phases, one built by analogy with a form of KBaNdWO₆.", "A distortion to a lower symmetry strains the crystal by up to 1.0% and shifts atoms by up to 0.04 Å, which is averaged out in the structure that is given.", "The band gap is indirect, from Γ to L. Both edges of the gap belong to the majority spin. The least direct gap within one spin lies at a point near k = (0.51, 0.2, 0.2). r²SCAN puts the filled 5f levels of americium too high and the empty ones too low, so the real gap may be much wider than r²SCAN's, as it was by 1.5 to 2 eV in our tests of three dioxides. Here k is in the reciprocal axes of the conventional cell."]}, "run_times": {"relaxation_and_ground_state": ["r²SCAN single point, 10 runs (spin-polarised): from 8 s (10 atoms, 4×4×4 k-mesh) to 82 s (20 atoms, 108 k-points, light settings) on 4 vCPUs, summing to 7.0 min.", "r²SCAN single point, 6 runs (spin-polarised): from 10 s (20 atoms, 108 k-points, light settings) to 4.7 min (40 atoms, 128 k-points) on 16 vCPUs, summing to 11 min.", "r²SCAN relaxation, 7 runs (spin-polarised): from 15 s (10 atoms, 7×7×7 k-mesh, 4 steps) to 28 min (40 atoms, 36 k-points, 10 steps) on 16 vCPUs, summing to 54 min.", "r²SCAN single point with band energies, 3 runs (10 atoms, 252 k-points, spin-polarised): from 19 s (bands at 61 k-points) to 89 s (bands at 240 k-points) on 16 vCPUs, summing to 2.5 min.", "r²SCAN single point with band energies (10 atoms, 72 k-points, bands at 15 k-points, spin-polarised): 31 s on 4 vCPUs (AMD EPYC).", "r²SCAN+SOC single point with band energies, 2 runs (10 atoms, 72 k-points): 55 s (bands at 15 k-points) and 4.3 min (with a search for the band edges over many further k-points) on 16 vCPUs.", "Together these used 20 vCPU-hours."]}}